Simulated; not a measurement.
{"formula": "RbSrTaS4", "space_group": "P2_1/m", "property": "Bader charges", "method": {"name": "r²SCAN+rVV10, with Bader's analysis of the density", "program": "our DFT code", "known_error": "In our tests on over 100 crystals, our DFT code's and VASP's mean charges of an element differed by 0.01 e in the median, and by about 0.3 e at most, in perchlorates, where our DFT code's match a calculation with all the electrons."}, "notes": ["A Bader charge is not an oxidation state: in a salt it's usually smaller, and in an alloy it also counts how the atoms share the space.", "Our own script averages the atoms' charges, and gives any maximum of the density on a bond between two like atoms of a non-metal or metalloid to those atoms.", "The values leave out spin–orbit coupling.", "The remaining notes are on the crystal's structure and ground state.", "The gap in r²SCAN+rVV10 is typically 20 to 30% too narrow, by our tests."], "values": {"mean_charges_e": {"Rb": 0.84, "Sr": 1.56, "Ta": 2.04, "S": -1.11}, "mean_basin_volumes_Å3": {"Rb": 28.5, "Sr": 19.3, "Ta": 14.2, "S": 35.5}}, "structure": {"cell": {"a": 6.967, "b": 6.883, "c": 8.99, "beta": 107.9}, "sites": [["Rb", "2e", 0.2214, 0.25, 0.4338], ["Sr", "2e", 0.2697, 0.25, 0.9486], ["Ta", "2e", 0.7129, 0.25, 0.8144], ["S", "2e", 0.9048, 0.25, 0.0684], ["S", "2e", 0.9105, 0.25, 0.6554], ["S", "4f", 0.5008, 0.0073, 0.2284]], "relaxed_in": "r²SCAN+rVV10", "starting_structure": "a calculated one from the Alexandria database"}, "ground_state": {"method": "r²SCAN+rVV10", "program": "our DFT code", "energy_above_hull_meV_per_atom": 0, "magnetic_order": "none"}, "run_times": {"this_property": ["Our DFT code, r²SCAN+rVV10 single point with Bader charges (14 atoms, 96 k-points): 7 s on 16 vCPUs (AMD EPYC)."]}}